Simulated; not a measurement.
{"formula": "C12H19BO3", "space_group": "P-1", "property": "relaxed structure and formation energy", "method": {"name": "r²SCAN+rVV10", "program": "dft", "known_error": "On molecular and organic crystals with hydrogen in our tests, none with a Hubbard U, it put 14 formation energies 0.1 eV per atom below their measured enthalpies, and made volumes 5% too small, on average. Its competing phases and elements may have used any of our builds. Put on one zero, their energies agreed within 0.13 meV per atom in nine of ten, but about one magnetic run in fifty ended in another state."}, "notes": ["The hull is built from a list of measured and predicted phases of these elements, in the same method. Most of those were relaxed by a learned potential and then loosely by DFT, which in a few left the potential's cell as it was.", "The formation energy leaves out zero-point energy, which matters with so much hydrogen.", "The cohesive energy is relative to free atoms, and not to free molecules.", "An organic compound can lie far above the hull and still keep, since its bonds change only over high barriers.", "The groups are judged by their atoms' distances, and leave out bonds to metals.", "A label such as C1 counts that element's sites, in the structure's order.", "The formation energy is relative to graphite, H₂ molecules, α-rhombohedral B and O₂ molecules.", "Our list of phases has no other structure of this formula, so none was compared.", "In a crystal of molecules, the gap in r²SCAN+rVV10 was typically 35 to 45% narrower than by G₀W₀ in our tests."], "structure": {"cell": {"a": 4.989, "b": 9.796, "c": 12.622, "alpha": 76.7, "beta": 83, "gamma": 73.85}, "sites": [["C", "2i", -0.0223, 0.1674, 0.4038], ["C", "2i", 0.0444, 0.3076, 0.3411], ["C", "2i", 0.0706, 0.479, 0.8198], ["C", "2i", 0.1417, 0.6166, 0.7533], ["C", "2i", 0.2093, 0.2654, 0.9771], ["C", "2i", 0.2275, 0.9982, 0.128], ["C", "2i", 0.2445, 0.8709, 0.2063], ["C", "2i", 0.2663, 0.4053, 0.9115], ["C", "2i", 0.3905, 0.0903, 0.1354], ["C", "2i", 0.4163, 0.0744, 0.7031], ["C", "2i", 0.4325, 0.9467, 0.779], ["C", "2i", 0.4224, 0.8304, 0.292], ["H", "2i", 0.0194, 0.0872, 0.3523], ["H", "2i", -0.0087, 0.2816, 0.0104], ["H", "2i", 0.0213, 0.3824, 0.3958], ["H", "2i", 0.0811, 0.4041, 0.766], ["H", "2i", 0.1467, 0.4933, 0.1469], ["H", "2i", 0.1256, 0.6915, 0.8079], ["H", "2i", 0.0854, 0.0262, 0.0635], ["H", "2i", 0.1048, 0.118, 0.4742], ["H", "2i", 0.1145, 0.801, 0.2004], ["H", "2i", 0.2425, 0.8136, 0.5664], ["H", "2i", 0.1633, 0.3436, 0.5827], ["H", "2i", 0.2531, 0.183, 0.927], ["H", "2i", 0.2637, 0.2847, 0.3101], ["H", "2i", 0.2506, 0.4791, 0.9666], ["H", "2i", 0.2698, 0.5317, 0.4534], ["H", "2i", 0.2764, 0.0999, 0.6377], ["H", "2i", 0.3612, 0.5902, 0.7219], ["H", "2i", 0.31, 0.8733, 0.7741], ["H", "2i", 0.4831, 0.3814, 0.8777], ["B", "2i", 0.4393, 0.6889, 0.3797], ["O", "2i", 0.2241, 0.6233, 0.3991], ["O", "2i", 0.3328, 0.376, 0.558], ["O", "2i", 0.3926, 0.2169, 0.0649]], "relaxed_in": "r²SCAN+rVV10", "before_relaxation": {"source": "a measured one from the Crystallography Open Database", "space_group": "P-1", "cell": {"a": 5.067, "b": 10.184, "c": 13.252, "alpha": 72.89, "beta": 84.62, "gamma": 75.93}, "sites": [["C", "2i", 0.0068, 0.1687, 0.4023], ["C", "2i", 0.066, 0.3065, 0.3353], ["C", "2i", 0.0677, 0.4793, 0.8218], ["C", "2i", 0.1245, 0.6179, 0.7535], ["C", "2i", 0.2169, 0.2655, 0.9755], ["C", "2i", 0.2454, 0.9964, 0.1267], ["C", "2i", 0.2601, 0.8714, 0.2053], ["C", "2i", 0.2663, 0.4056, 0.9098], ["C", "2i", 0.4049, 0.0865, 0.1307], ["C", "2i", 0.4058, 0.0767, 0.7098], ["C", "2i", 0.421, 0.9511, 0.7863], ["C", "2i", 0.4345, 0.8301, 0.2895], ["H", "2i", 0.0237, 0.1055, 0.3596], ["H", "2i", 0.0323, 0.2765, 0.0044], ["H", "2i", 0.0581, 0.3676, 0.38], ["H", "2i", 0.0743, 0.4175, 0.7777], ["H", "2i", 0.1148, 0.5033, 0.1479], ["H", "2i", 0.1168, 0.6794, 0.7979], ["H", "2i", 0.1279, 0.0198, 0.0711], ["H", "2i", 0.134, 0.1277, 0.4586], ["H", "2i", 0.1489, 0.8125, 0.2019], ["H", "2i", 0.1749, 0.8147, 0.5686], ["H", "2i", 0.1941, 0.345, 0.5903], ["H", "2i", 0.2429, 0.2004, 0.9328], ["H", "2i", 0.25, 0.2885, 0.3063], ["H", "2i", 0.2549, 0.466, 0.9554], ["H", "2i", 0.2702, 0.5557, 0.4487], ["H", "2i", 0.2843, 0.1007, 0.6554], ["H", "2i", 0.3084, 0.6001, 0.7244], ["H", "2i", 0.3133, 0.8908, 0.7823], ["H", "2i", 0.4494, 0.3914, 0.8797], ["B", "2i", 0.4496, 0.6894, 0.3775], ["O", "2i", 0.2339, 0.6276, 0.3994], ["O", "2i", 0.3242, 0.3778, 0.5622], ["O", "2i", 0.4079, 0.2133, 0.0586]]}}, "values": {"formation_energy_eV_per_atom": -0.352, "energy_above_hull_meV_per_atom": 122, "cohesive_energy_eV_per_atom": 4.69, "band_gap_eV": 4.02, "gap_is_direct": false, "least_direct_gap_eV": 4.06, "density_g_per_cm3": 1.28, "volume_Å3_per_atom": 8.22, "magnetic_order": "none", "covalent_groups_of_non_metals_per_formula_unit": {"C12H19BO3": 1}, "dimensions_of_bonding": 0, "is_polar": false, "nearest_neighbours_Å": {"H–O": 0.98, "C–H": 1.08, "C–O": 1.35, "B–O": 1.37, "C–C": 1.38}, "neighbours": {"C1": "3 H (2 at 1.09 and 1 at 1.10 Å) and 1 C at 1.52 Å", "C2, C3, C4 and C8": "2 H at 1.09 to 1.10 Å (106 to 107° apart) and 2 C at 1.51 to 1.52 Å (C–C–C 112 to 114°)", "C5": "2 H at 1.10 Å (109° apart), 1 O at 1.43 Å and 1 C at 1.51 Å (O–C–C 106°)", "C6, C7, C10 and C11": "1 H at 1.08 to 1.09 Å and 2 C at 1.38 to 1.41 Å (C–C–C 119 to 122°)", "C9": "1 O at 1.35 Å and 2 C at 1.40 Å", "C12": "2 C at 1.40 and 1.41 Å (117° apart) and 1 B at 1.55 Å", "H1, H2, H3, H4, H5, H6, H7, H8, H9, H10, H12, H13, H14, H16, H17, H18 and H19": "1 C at 1.08 to 1.10 Å", "H11 and H15": "1 O at 0.98 Å, facing 1 O at 1.75 to 1.86 Å (O–H···O 152 to 175°)", "B": "2 O at 1.37 and 1.38 Å (117° apart) and 1 C at 1.55 Å", "O1 and O2": "1 H at 0.98 Å and 1 B at 1.37 to 1.38 Å", "O3": "2 C at 1.35 and 1.43 Å (119° apart)"}, "lowest_mixture_of_other_formulas": [{"formula": "CH4", "space_group": "I-43m", "share_of_atoms": 0.571, "formation_energy_eV_per_atom": -0.258, "structure_is_from": "the Materials Project"}, {"formula": "C", "share_of_atoms": 0.229}, {"formula": "H3BO3", "space_group": "P3_2", "share_of_atoms": 0.2, "formation_energy_eV_per_atom": -1.633, "structure_is_from": "the Materials Project"}], "energy_above_that_mixture_meV_per_atom": 122}, "measured": ["Measured at an unlisted temperature: a = 5.067 Å, b = 10.184 Å, c = 13.252 Å, α = 72.89°, β = 84.62° and γ = 75.93° (Chai et al., Chem. Sci., 2017; COD 1547650). The relaxed volume is 9.2% smaller. In the measured cell, the relaxed fractional coordinates put every atom but H within 0.15 Å of its measured place, and every H within 0.34 Å. A measured place of H is often rough, above all where it was found with X-rays, which hardly see H and put it too near the atom that it is bonded to."], "notes_on_the_results": {"notes": ["DFT reaches this structure both by itself and after a learned potential has taken the relaxation's first steps. No distortion of lower symmetry was looked for, except any that an order of spins or orbitals brings, so the crystal may be unstable against one.", "Its volume ends 9% smaller than in the measured structure from which it began. The calculation leaves out thermal and zero-point expansion.", "The strongest bonds, judged by their lengths, form separate C₁₂H₁₉BO₃ groups, and the shortest contact between those is H–O at 1.75 Å. Between atoms other than H it is O–O at 2.74 Å.", "No moments survive from a start with parallel spins.", "The band gap is indirect, from the zone-boundary point k = (0, 0, 0.5) to the zone-boundary point k = (0.5, 0.5, 0). The least direct gap lies at the zone-boundary point k = (0, 0, 0.5). Here k is in the reciprocal axes of the conventional cell."]}, "run_times": {"relaxation_and_ground_state": ["The learned potential PET-MAD, first guess at the structure, which DFT may not use (70 atoms): 42 s on 4 vCPUs (AMD EPYC).", "r²SCAN+rVV10 single point, 2 runs (70 atoms, 20 k-points, spin-polarised): 13 to 18 s each on 16 vCPUs (AMD EPYC).", "r²SCAN+rVV10 relaxation, 5 runs (70 atoms): from 10 s (12 k-points, 2 steps) to 38 s (80 k-points, 2 steps) on 16 vCPUs, summing to 1.8 min.", "r²SCAN+rVV10 single point with band energies, 2 runs (70 atoms, 20 k-points): 21 s (bands at 60 k-points) and 22 s (bands at 81 k-points) on 16 vCPUs (AMD EPYC).", "Together these used 51 vCPU-minutes."]}}